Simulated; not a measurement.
{"formula": "TaIrSi", "space_group": "P2_1/m", "property": "optical response and colour of a metal", "method": {"name": "r²SCAN", "program": "dft", "known_error": "In our tests on 21 metals, its reflectance near 633 nm missed the measured one by 4 percentage points in the median, but by 19 to 28 in copper, TiN and AuAl₂, and in an earlier test by 38 in VN."}, "notes": ["The spectrum is that of independent particles, without local fields or spin–orbit coupling. The free electrons' damping isn't calculated, but taken as 0.1 eV. The transitions between bands are smeared by 0.1 eV, and their lifetimes, which would smooth peaks and dips, are left out.", "A reflectance is a flat surface's at normal incidence, and the colour is that of its mirror reflection in daylight. They and ε are means over polarisations. The film is free-standing and has that mean ε, and the sunlight is AM1.5G. The sphere is far smaller than the wavelength, and a value for a range is a mean over photon energy.", "The lowest plasmon is taken as the first energy at which ε₁ rises through zero with an ε₂ under 2, or under 5 if that zero is sharp. The strongest peak of energy loss can lie far higher. Over 8 eV ε₁ often grazes zero, so the plasmon can be many eV wide, and another zero could have counted. Its energy hasn't been tested against measurement."], "values": {"unscreened_plasma_energy_of_free_electrons_eV": 1.99, "least_unscreened_plasma_energy_over_polarisations_eV": 1.44, "polarisation_of_plasmon_and_onset": "in the direction in which the crystal conducts best", "lowest_plasmon_eV": 23.38, "interband_onset_eV": null, "reflectance_percent": {"450 nm": 51, "550 nm": 54, "633 nm": 53, "650 nm": 54}, "permittivity_at_633_nm": {"ε1": 13, "ε2": 26}, "interband_ε2": {"0.5 eV": 36, "0.75 eV": 24, "1 eV": 20, "1.25 eV": 22, "1.5 eV": 23, "2 eV": 25, "3 eV": 19, "5 eV": 11}, "colour_CIELAB": {"L*": 78, "a*": -1, "b*": 2, "C*": 2}, "sunlight_absorbed_by_an_opaque_piece_percent": 48, "daylight_through_a_10_nm_film_percent": 17, "width_of_hyperbolic_range_eV": 0.0, "absorption_of_a_small_sphere_in_water_um2_per_um3": {"400 to 700 nm": 9.8, "700 to 1350 nm": 3.1}, "mean_interband_ε2_from_800_to_2500_nm": 23}, "structure": {"cell": {"a": 6.389, "b": 3.793, "c": 10.939, "beta": 90.59}, "sites": [["Ta", "2e", 0.0183, 0.25, 0.2094], ["Ta", "2e", 0.5293, 0.25, 0.1155], ["Ta", "2e", 0.6496, 0.25, 0.4236], ["Ir", "2e", 0.0176, 0.25, 0.593], ["Ir", "2e", 0.1459, 0.25, 0.9577], ["Ir", "2e", 0.6351, 0.25, 0.7076], ["Si", "2e", 0.2373, 0.25, 0.4158], ["Si", "2e", 0.2731, 0.25, 0.7506], ["Si", "2e", 0.7626, 0.25, 0.9153]], "relaxed_in": "r²SCAN", "starting_structure": "a calculated one from the Alexandria database"}, "ground_state": {"method": "r²SCAN", "program": "dft", "energy_above_hull_meV_per_atom": 47, "magnetic_order": "none"}, "notes_on_the_results": {"notes": ["The free electrons' plasma energy is 1.99 eV (2.7 along b, 1.6 at 35° from a and 1.4 at 36° from c). The plasmon is given for light polarised in the direction in which the crystal conducts best. That polarisation's ε₁ first rises through zero at 0.77 eV, but with an ε₂ of 24 that is too damped to count as a plasmon. The lowest zero that is sharp, or has little loss, is the plasmon at 23.38 eV.", "Up to 8 eV, the mean ε₂ of the transitions between bands has a local peak of 27 at 1.8 eV. For light polarised in the direction in which the crystal conducts best, the ε₂ of the transitions between bands is already over 1 at 0.3 eV, the lowest energy that is looked at, so no onset is given. A clear window, in which it stays under 1 just above the plasmon, is looked for only where the plasmon lies under 5 eV.", "At 633 nm, depending on the polarisation, the reflectance runs from 51 to 55%, a contrast of 4 points.", "The absorption of a small sphere of it in water has no strong, clear peak between 0.5 and 5 eV, but rises to 39 μm² per μm³ by 5 eV. The sphere's plasmon needs ε₁ near −3.5 and a small ε₂.", "From 6.44 eV to 7.78 eV, ε₁ is negative for one polarisation and positive for another, and that is the widest of several such stretches. But to count as hyperbolic it has to be larger in size than ε₂ in both, and no such range is 0.05 eV wide. Within that stretch it comes nearest at 7.17 eV, where ε is −1.1 + 10i along b and 0.98 + 8.9i at 17° from a.", "The remaining notes are on the crystal's structure and ground state.", "The crystal lies 47 meV per atom above another structure of this formula, a measured one (COD 7222613) in space group Pnma."]}, "run_times": {"this_property": ["r²SCAN single point with independent-particle optics (18 atoms, 224 k-points, 56-point k-mesh for the optics, 245 bands, k·p interpolation between the k-points): 79 s on 16 vCPUs (Intel Xeon)."]}}